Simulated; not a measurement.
{"material": "amorphous Sb₂₂Te₆₅Se₁₃", "nominal_atomic_percent": {"Sb": 22.0, "Se": 13.0, "Te": 65.0}, "how_its_cells_were_made": "A learned potential (a NEP) cooled 6 melts of about 100 atoms (starting temperature 1200 K) at 0.7 to 2.1 K/ps, under 0.3 GPa, and another, PET-MAD, annealed them. VASP, in r²SCAN+rVV10 without spin, then relaxed each glass's atoms and volume at 0 K. The melts were cooled under a load, which was chosen to bring six trial glasses near their measured densities. So fast a quench leaves more disorder than a real glass has, and the composition may really crystallise or unmix.", "cell": "Number 6 of 6. One cell's values scatter about the glass's.", "atoms_in_the_cell": {"Sb": 22, "Se": 13, "Te": 65}, "structure": {"method": "A learned potential's quench, last relaxed in r²SCAN+rVV10 by our DFT code.", "cubic_cell_side_angstrom": 15.139, "positions_angstrom": {"Sb": [[11.38, 10.42, 1.25], [12.83, 8.24, 9.97], [12.82, 4.04, 8.46], [0.29, 3.69, 12.4], [6.45, 0.96, 10.81], [10.03, 7.97, 13.99], [3.38, 1.3, 6.72], [7.08, 4.99, 11.34], [1.08, 12.08, 10.87], [3.86, 9.27, 9.51], [0.97, 5.0, 0.94], [12.9, 0.52, 10.91], [4.31, 5.59, 8.67], [1.35, 7.55, 13.06], [15.06, 12.36, 1.74], [6.15, 9.01, 12.99], [3.22, 12.16, 14.54], [13.77, 12.6, 8.03], [0.85, 4.12, 5.94], [11.57, 5.58, 1.32], [5.8, 9.14, 5.73], [10.39, 0.24, 7.46]], "Se": [[0.24, 14.87, 0.73], [12.45, 12.87, 1.02], [14.76, 6.14, 11.71], [10.01, 7.66, 1.55], [2.88, 12.5, 1.95], [13.01, 3.1, 11.17], [1.1, 13.27, 8.5], [1.27, 9.6, 10.04], [14.34, 3.45, 14.72], [0.17, 0.24, 11.97], [3.52, 7.79, 7.34], [4.07, 7.02, 10.92], [12.05, 9.72, 13.99]], "Te": [[1.34, 0.19, 4.66], [13.53, 13.62, 4.67], [12.88, 6.2, 6.28], [9.64, 0.46, 4.65], [1.17, 4.88, 8.77], [7.3, 5.91, 8.71], [5.27, 3.58, 1.23], [13.37, 11.92, 10.72], [11.0, 12.24, 4.81], [10.37, 11.73, 8.89], [8.75, 2.09, 14.03], [3.99, 9.36, 14.83], [10.16, 2.98, 8.03], [13.28, 0.32, 7.94], [6.29, 6.96, 1.8], [4.33, 12.54, 7.93], [8.08, 10.44, 14.52], [12.32, 0.45, 3.05], [7.05, 12.07, 7.76], [6.38, 2.03, 3.28], [2.87, 2.24, 1.09], [14.65, 7.7, 7.84], [7.16, 15.11, 6.13], [7.09, 9.31, 8.27], [1.72, 2.08, 8.91], [6.48, 6.44, 5.2], [11.61, 0.91, 14.05], [11.35, 5.47, 13.66], [12.23, 9.78, 5.12], [5.96, 0.87, 13.93], [11.23, 5.93, 9.85], [2.63, 9.49, 2.79], [14.87, 7.47, 0.26], [3.54, 12.58, 5.28], [12.97, 2.81, 4.27], [6.31, 1.93, 7.93], [2.79, 5.24, 13.92], [8.96, 2.82, 11.34], [0.55, 11.14, 14.28], [4.81, 3.35, 11.09], [8.15, 10.04, 4.24], [1.68, 10.52, 5.2], [9.44, 14.38, 10.8], [3.08, 0.52, 13.63], [9.57, 4.07, 4.63], [6.74, 13.07, 3.14], [5.1, 12.24, 11.5], [6.86, 6.57, 14.26], [13.92, 14.17, 13.94], [4.74, 14.97, 2.59], [9.05, 8.35, 11.14], [0.49, 6.5, 4.47], [3.64, 3.84, 5.52], [3.79, 14.63, 10.95], [3.02, 6.69, 3.19], [6.25, 9.75, 2.13], [9.19, 6.86, 4.81], [10.88, 9.15, 8.08], [0.49, 2.44, 3.29], [9.43, 3.76, 1.87], [13.64, 9.47, 2.67], [8.98, 11.12, 11.4], [10.53, 13.61, 13.22], [8.53, 13.77, 1.16], [6.7, 13.21, 14.14]]}}, "density": {"method": "The volume that VASP's r²SCAN+rVV10 gave after the learned potential's quench.", "known_error": "It was about 4% under the measured density in 32 chalcogenide glasses and films.", "g_per_cm3": 5.74}, "thermal_conductivity": {"method": "Calculated by the harmonic theory of Allen and Feldman, in r²SCAN+rVV10 without spin, by our plane-wave PAW DFT code. That relaxed the cell's atoms again at its volume, to 0.003 eV/Å, and found its force constants by perturbation theory, at 300 eV and Γ. They were interpolated to 4×4×4 wavevectors. The long-ranged forces of the Born charges are left out in this cell, where the filled and empty levels at that k-point, which may be a defect's, lie within 0.5 eV, and the levels there are smeared by 0.05 eV. A mode's diffusivity sums its couplings to the others by the heat flux, and we gave that sum's delta function a Gaussian's standard deviation of 0.26 meV, which is four spacings of the lower half of the modes. The modes have Bose–Einstein statistics, and the structure is frozen at every temperature. Anharmonicity, the long free paths of sound waves, any electrons' heat and a film's interfaces are left out.", "known_error": "It usually reads low, and it failed its check on changes. For about 35 chalcogenide glasses and films at room temperature, it gave a median of about 0.75 of the measured value, and 0.6 to 1.15 for eight in ten. Most bulk selenides read about 0.7, as did Ge₂Sb₂Te₅, the best-measured film, while one laboratory's films and two Te-rich glasses mostly read high. It followed the changes among bulk Ge–Ga–Se glasses, but among like tellurides it did worse than assuming none. Other temperatures are unchecked, and many such glasses soften or crystallise below 600 K.", "cautions": ["Some of these results are doubtful; see the notes after them."], "at_300_k_w_per_m_k": 0.147, "along_x_y_and_z_at_300_k_w_per_m_k": [0.147, 0.142, 0.152], "by_temperature_w_per_m_k": {"100 K": 0.139, "150 K": 0.144, "200 K": 0.146, "250 K": 0.146, "300 K": 0.147, "400 K": 0.147, "500 K": 0.148, "600 K": 0.148}, "notes_on_the_results": {"cautions": ["In this cell, some interpolated modes away from Γ are imaginary, and are left out."]}}, "notes_on_the_results": {"remarks": ["1 of the 6 melts showed Bragg peaks at first, and ended amorphous only when cooled again, faster."]}, "run_times": ["r²SCAN+rVV10 relaxation, perturbation theory and Allen–Feldman sums in our DFT code (100 atoms): 3,617 s on 16 vCPUs (AMD EPYC)."]}